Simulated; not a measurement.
{"formula": "Ag2Al2Te3S", "space_group": "C2", "property": "Seebeck coefficient against doping and temperature", "of": {"carriers": "holes"}, "method": {"name": "Boltzmann equation at a constant relaxation time, on r²SCAN's bands with spin–orbit coupling and without rVV10", "program": "The DFT code and BoltzTraP2 26.3.1", "known_error": "In our only tests with gaps over 1 eV in r²SCAN, on three oxides and TiCoSb, whose gaps reach 2.2 eV, it fell short of all 14 measured coefficients, typically by a third."}, "notes": ["BoltzTraP2 interpolated the bands from 170 k-points that symmetry leaves distinct, and misses further points near the edges by about 3 meV.", "Each mass is that of one parabolic band with as many holes and the same conductivity or Seebeck coefficient.", "The values without an axis are for grains of all orientations side by side. In so low a symmetry the axes are the conductivity's principal ones, which are found anew at each doping and temperature.", "While one sign of carrier conducts, the coefficient depends on how the relaxation time changes with energy, and not on its length. The second set of values has scattering in proportion to the density of states, which in doped crystals missed measurements by more, nearly always falling short, and sometimes had the wrong sign.", "Doping only moves the Fermi level in the static crystal's bands, which is crude at 10²¹ per cm³. Phonon drag and polarons are left out, and whether the crystal can be so doped or so heated isn't calculated.", "The remaining notes are on the crystal's structure and ground state.", "r²SCAN+rVV10 puts Cu's and Ag's filled d levels too high, so such a compound's gap is typically 0.6 to 1.1 eV too narrow, and can close."], "caution": "Some of these results are doubtful; see the notes after them.", "structure": {"cell": {"a": 12.931, "b": 6.252, "c": 6.12, "beta": 116.75}, "sites": [["Ag", "4c", 0.1121, 0, 0.8313], ["Al", "4c", 0.1183, 0.4647, 0.3849], ["Te", "2a", 0, 0.7032, 0], ["Te", "4c", 0.2476, 0.2207, 0.2635], ["S", "2b", 0, 0.2751, 0.5]], "relaxed_in": "r²SCAN+rVV10", "starting_structure": "a calculated one, made by putting other elements into a structure from the Materials Project or the Crystallography Open Database and relaxing it with the learned potential PET-OMat"}, "values": {"net_doping_per_cm3": [1e+18, 1e+19, 1e+20, 1e+21], "seebeck_coefficient_microvolt_per_K": {"300 K": [430, 242, 112, 81], "600 K": [597, 402, 233, 120], "900 K": [697, 500, 310, 150]}, "seebeck_coefficient_with_scattering_by_density_of_states_microvolt_per_K": {"300 K": [350, 161, 23, -21], "600 K": [471, 275, 98, -11], "900 K": [561, 364, 174, 26]}, "seebeck_coefficient_by_axis_microvolt_per_K": {"best conducting": {"300 K": [423, 234, 96, 51], "600 K": [564, 369, 196, 89], "900 K": [659, 462, 273, 125]}, "second": {"300 K": [441, 253, 126, 83], "600 K": [615, 420, 248, 121], "900 K": [707, 509, 318, 178]}, "third": {"300 K": [442, 258, 154, 117], "600 K": [672, 478, 307, 158], "900 K": [757, 560, 366, 150]}}, "conductivity_over_relaxation_time_1e18_per_ohm_m_s": {"300 K": [0.051, 0.49, 3.7, 21], "600 K": [0.031, 0.31, 2.7, 17], "900 K": [0.02, 0.2, 1.9, 14]}, "conductivity_over_relaxation_time_by_axis_1e18_per_ohm_m_s": {"best conducting": {"300 K": [0.097, 0.93, 6.5, 23], "600 K": [0.052, 0.5, 4.1, 19], "900 K": [0.027, 0.27, 2.5, 15]}, "second": {"300 K": [0.037, 0.36, 3.0, 21], "600 K": [0.026, 0.26, 2.4, 17], "900 K": [0.018, 0.18, 1.7, 13]}, "third": {"300 K": [0.018, 0.17, 1.5, 18], "600 K": [0.016, 0.16, 1.6, 16], "900 K": [0.014, 0.14, 1.4, 13]}}, "undoped_seebeck_coefficient_microvolt_per_K": {"900 K": -682}, "undoped_seebeck_coefficient_with_scattering_by_density_of_states_microvolt_per_K": {"900 K": -912}, "undoped_seebeck_coefficient_by_axis_microvolt_per_K": {"best conducting": {"900 K": -620}, "second": {"900 K": -725}, "third": {"900 K": -704}}, "undoped_conductivity_over_relaxation_time_1e18_per_ohm_m_s": {"900 K": 0.00017}, "undoped_conductivity_over_relaxation_time_by_axis_1e18_per_ohm_m_s": {"best conducting": {"900 K": 0.00018}, "second": {"900 K": 0.00017}, "third": {"900 K": 0.00016}}, "undoped_carriers_of_each_sign_per_cm3": {"900 K": 1200000000000000.0}, "fermi_level_below_the_valence_band_top_eV": {"300 K": [-0.06, 0.0, 0.1, 0.24], "600 K": [-0.21, -0.09, 0.04, 0.2], "900 K": [-0.41, -0.23, -0.05, 0.16]}, "conductivity_mass_in_electron_masses": {"300 K": [0.55, 0.58, 0.77, 1.4], "600 K": [0.9, 0.92, 1.1, 1.6], "900 K": [1.4, 1.4, 1.5, 2.1]}, "seebeck_mass_in_electron_masses": {"300 K": [0.61, 0.63, 0.89, 2.8], "600 K": [1.1, 1.1, 1.4, 2.3], "900 K": [1.6, 1.6, 1.7, 2.0]}, "highest_power_factor_over_relaxation_time_1e10_W_per_m_K2_s": {"300 K": 14, "600 K": 25, "900 K": 31}, "doping_at_that_power_factor_per_cm3": {"300 K": 1e+21, "600 K": 9e+20, "900 K": 8e+20}, "seebeck_coefficient_at_that_power_factor_microvolt_per_K": {"300 K": 81, "600 K": 128, "900 K": 165}, "with_a_coefficient_of_at_least_100_microvolt_per_K": {"highest_power_factor_over_relaxation_time_1e10_W_per_m_K2_s": {"300 K": 5.4}, "doping_at_that_power_factor_per_cm3": {"300 K": 2e+20}, "seebeck_coefficient_at_that_power_factor_microvolt_per_K": {"300 K": 100}}, "gap_of_these_bands_eV": 1.65}, "ground_state": {"method": "r²SCAN+rVV10", "program": "dft", "energy_above_hull_meV_per_atom": 37, "magnetic_order": "none"}, "notes_on_the_results": {"notes": ["The bands have a gap of 1.65 eV, against a gap of 1.74 eV without spin–orbit coupling.", "Within 0.3 eV of their top, the valence bands have maxima at Γ (one valley), at a point near k = (0.99, 0.35, 0) (2 valleys, in one spin–orbit branch, 0.19 eV lower), at Γ (one valley, 0.21 eV lower), at the zone-boundary point k = (0.5, 0.5, −0.5) (2 valleys, 0.23 eV lower) and further off at other points. Here k is in the reciprocal axes of the conventional cell. Valleys with a barrier of under 15 meV between them count as one. Where the coupling parts the spins, a valley that is named for a point may lie beside it.", "The undoped values hang on the gap, and the coefficient above all on the assumption that electrons and holes have the same relaxation time. At 900 K they hold only for a perfect crystal, since a real one's defects can outnumber so few carriers. At 900 K the coefficient can be tens of μV/K off, since the sums count no state over 18 kT from the Fermi level. At 300 and 600 K the gap is too wide for the sums to give them.", "The highest power factor is sought among the dopings of 10¹⁷ to 10²¹ per cm³ that give the coefficient the carriers' own sign, and leave the Fermi level within 0.5 eV of the gap. At 300 K it is still rising at one of those limits. At 300 K its coefficient is under 100 μV/K in size, so the carriers' own conduction of heat would leave a poor thermoelectric."]}, "run_times": {"this_property": ["r²SCAN single point, 2 runs (8 atoms): 8 s (48 k-points) and 11 s (180 k-points) on 4 vCPUs.", "r²SCAN single point with band energies, 2 runs (8 atoms, 48 k-points): 8 s (bands at 5 k-points) and 20 s (bands at 106 k-points) on 4 vCPUs (Intel Xeon 6975P-C).", "r²SCAN+SOC single point with band energies, 3 runs (8 atoms, 48 k-points): from 19 s (bands at 55 k-points) to 26 s (bands at 82 k-points) on 16 vCPUs (AMD EPYC), summing to 70 s.", "BoltzTraP2, band interpolation and Boltzmann transport (8 atoms, 16 bands, 170 irreducible k-points): 8 s on 4 vCPUs (AMD EPYC).", "BoltzTraP2, band interpolation and search for valleys (8 atoms, 16 bands, 170 irreducible k-points): 4 s on 4 vCPUs (AMD EPYC).", "Together these used 23 vCPU-minutes."]}}